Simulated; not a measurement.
{"formula": "Sr2Au2Ge3", "space_group": "Cmcm", "property": "Mössbauer parameters", "of": {"nucleus": "197Au"}, "method": {"name": "r²SCAN", "program": "dft", "known_error": "Those of linear gold(I) were 11 to 38% too small, and those of square-planar gold(III) up to 1.9 mm/s off, most of all where the measured one is near zero."}, "notes": ["Spin–orbit coupling is left out, which can move the gradients at and beside Au. In our tests it moved some heavy elements' by next to nothing, and Bi's in Bi₂Se₃ by over half."], "structure": {"cell": {"a": 4.641, "b": 19.463, "c": 7.134}, "sites": [["Sr", "4c", 0, 0.0607, 0.25], ["Sr", "4c", 0, 0.84, 0.25], ["Au", "8f", 0, 0.3174, 0.5548], ["Ge", "4c", 0, 0.2283, 0.25], ["Ge", "8f", 0, 0.4437, 0.0771]], "relaxed_in": "r²SCAN", "starting_structure": "a calculated one from the Alexandria database"}, "values": {"sites": {"Au": {"isomer_shift_mm_per_s": null, "quadrupole_splitting_mm_per_s": 1.51, "Vzz_1e21_V_per_m2": 13.0, "asymmetry": 0.77, "Vzz_axis": "along a"}}}, "ground_state": {"method": "r²SCAN", "program": "dft", "energy_above_hull_meV_per_atom": 66, "magnetic_order": "none"}, "notes_on_the_results": {"notes": ["The parameters are for atoms at rest. Velocities are for the γ ray of 77.3 keV. The splitting has the sign of eQVzz, for the ground level's tabulated quadrupole moment Q of +547 mb (Stone, IAEA, INDC(NDS)-0833, 2021).", "At Au the isomer shift comes out as +2.43 mm/s.", "By Löwdin's projections in the DFT code, Au's d orbitals hold 9.63 electrons, and dxy + dx²−y² − (dxz + dyz)/2 − dz² is 0.00, with z along the axis of Vzz. These counts move charge from anions to cations, so they compare only between sites with like neighbours, and to about 0.03 electron. A positive imbalance makes Vzz more positive, but uneven p orbitals, which aren't counted, often outweigh it.", "The isomer shift is against a source in Pt, from the density at the nucleus by a straight line that is fitted to the measured shifts of 12 sites. It misses those by nearly a fifth of their range, so the shift isn't given as a value."]}, "run_times": {"this_property": ["r²SCAN single point with electric field gradients (14 atoms, 756 k-points): 1.9 min on 4 vCPUs (Intel Xeon).", "r²SCAN single point with electric field gradients on a coarser k-mesh as a check (14 atoms, 360 k-points): 2.2 min on 4 vCPUs (Intel Xeon).", "r²SCAN single point (14 atoms, 360 k-points): 26 s on 16 vCPUs (Intel Xeon).", "Together these used 24 vCPU-minutes."]}}